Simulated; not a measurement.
{"stack_from_the_bottom_up": "N-terminated TiN(111) | C54 TiSi2(001)", "subject": "The electrical resistance and the adhesion of a clean, sharp join of two conductors, as at the floor of a via in a chip's wiring.", "series": ["Sharp joins of C54 TiSi2 and TiN (what changes is their faces or their orientation, and with those the strains of the match)", "Sharp joins with N-terminated TiN(111) (what changes is the other conductor, and with it the match of the lattices)", "Sharp joins with C54 TiSi2(001) (what changes is the other conductor, and with it the match of the lattices)"], "method": {"structure": "Plane-wave PAW r²SCAN in our DFT code, at 0 K, with a smooth cutoff centred on 510 eV and no spin–orbit coupling. The slab has 105 atoms and 57 Å², with vacuum beyond it and a dipole correction. Its crystals share one plane lattice, at which each bulk was relaxed along the normal. Each lead's outer planes keep that bulk's spacing, and the upper ones move as one block. The rest was relaxed with 14 k-points in the plane and 0.2 eV of Gaussian smearing, without spin.", "search": "The learned potentials PET-MAD-XS and PET-MAD proposed forms, in 855 relaxations and short anneals. Those varied each crystal's translation and twin, and the number of each lead's atoms at its face (by whole formula units), which come from or go to its bulk. The first, independent searches ended 0.00 and 0.03 J/m² over PET-MAD's lowest, and others went on from their forms, so a lower one may well exist. r²SCAN relaxed 6 forms, and the lowest that kept both leads' crystals whole is given. The faces, their terminations and orientation, and the repeat were chosen, and not searched. The interfaces were kept sharp, so mixing and reaction weren't tried.", "resistance": "Landauer transmission at zero bias between two semi-infinite perfect crystals, from plane-wave PAW DFT in our DFT code, in r²SCAN, PBEsol and LAK (the meta-GGA of Lebeda, Aschebrock and Kümmel), all on one structure. The junction's potential comes from a slab of 215 atoms, with about 15 Å or more of each crystal, k-points that span 38 Å or more, a Gaussian smearing of 0.1 eV and no search for lower electronic states. Each crystal's potential comes from a bulk run of its own. The plane waves fade out smoothly around 510 eV in r²SCAN, 480 eV in PBEsol and 570 eV in LAK. The conductance per area, G, is averaged over the electrons' energies at 300 K, with the atoms at rest, and is summed over 100 inequivalent k-points in r²SCAN, on a fixed mesh of 14×14. With G₁ and G₂ the perfect crystals' ballistic conductances, the specific resistance is 1/G − (1/G₁ + 1/G₂)/2, a formula that takes the arriving electrons' directions to be randomised. 1 fΩ m² is 10⁻¹⁵ Ω m².", "adhesion": "The work of adhesion parts two materials. A bare lead is left with a perfect, pure face, for which any atoms come from or go to its bulk. Each half keeps the stack's plane lattice, and was shaken and relaxed by r²SCAN, with no search for reconstructions. The energies are single points with 28 k-points and 0.15 eV of smearing, extrapolated to none, each with a search for lower electronic states, which tries other magnetic orders in r²SCAN only. PBEsol and RPBE use r²SCAN's structures, scaled evenly to their own mean volume of the two leads."}, "checks_and_errors": {"resistance": "This method missed its lab check. On sharp joins of 27 pairs of elemental metals, the main method differed from the resistances measured in cold, mostly sputtered multilayers by a factor of 1.8 on average, with 16 too high, and several off by over threefold. A magnet counted by a quarter of the sum of its two spins' resistances. Without the 4 pairs that mix most in those samples the mean factor was 1.6. Where two pairs' measurements differ by over 75%, it ordered them rightly 83% of the time. Through a layer of h-BN it was many orders of magnitude under the one measurement, whose transferred sheet may not have been in clean contact. We found no usable measurement for a conducting liner, a residue or a compound's join. As a second code, SIESTA with TBtrans repeated 88 of our smaller junctions in PBEsol, on the same structures and by the same formula. Of those, 53 had a liner or residue, and 81 were drawn at random. It gave no result on 2 more. It hadn't finished 2 more. Our DFT code's whole resistance differed from SIESTA's by a median 1.9%, and by at most 17%.", "adhesion": "Works of adhesion missed our lab check, on 12 similar pairs, nearly all with Cu. Clean cells at 0 K differed from the measurements, most of which were made hot, by 99% of their size on average (10 too high).", "our_tests_of_these_stacks": "In 12 stacks, longer leads with refined k-points moved the resistance by under 4%, but by 9% through graphene. In eight, denser k-points moved the work by under 1%. Relaxing 4 Å more of each lead moved the work by up to 3%, and the resistance by up to 4% in six joins and by 5, 9 and 21% through three crystalline films. In 12 joins drawn at random, a search of twice the effort from another seed found a form over 0.01 J/m² lower once, by 0.02 J/m². Another orientation can change both values far more. ", "limits": "A real join is often rough, mixed or contaminated. A small repeat has no widely spaced misfit dislocations, and fixes the crystals' orientation and strain."}, "layers_in_r²SCAN": {"lower TiN": {"crystal": "rock salt", "surface_cells": 7, "principal_strains_in_the_plane_percent": [2.3, 2.0], "strain_along_the_normal_percent": -1.4}, "upper TiSi2": {"crystal": "C54", "axes_of_its_indices_A": [4.8, 8.2, 8.5], "surface_cells": 3, "principal_strains_in_the_plane_percent": [-1.9, -2.2], "strain_along_the_normal_percent": 0.5, "least_angle_between_its_closest_rows_of_metal_or_Si_atoms_and_those_of_the_crystal_below_deg": 18}, "atoms_added_to_the_lower_and_the_upper_lead's_perfect_face": [0, -3]}, "resistance": {"by_method": {"r²SCAN": {"specific_resistance_fOhm_m2": 2.59, "conductance_per_fOhm_m2": 0.258, "perfect_crystal's_ballistic_conductance_per_fOhm_m2": {"lower TiN": 1.33, "upper TiSi2": 0.55}, "percent_of_channels_reflected": {"lower TiN": 80.6, "upper TiSi2": 53.1}, "percent_that_must_reflect_for_want_of_a_channel_at_the_same_wavevector_of_this_cell": {"lower TiN": 59.0, "upper TiSi2": 0.0}, "change_in_the_resistance_on_every_other_k_point_percent": -0.4}, "PBEsol": {"specific_resistance_fOhm_m2": 2.49, "conductance_per_fOhm_m2": 0.2648, "perfect_crystal's_ballistic_conductance_per_fOhm_m2": {"lower TiN": 1.33, "upper TiSi2": 0.549}, "percent_of_channels_reflected": {"lower TiN": 80.0, "upper TiSi2": 51.7}, "percent_that_must_reflect_for_want_of_a_channel_at_the_same_wavevector_of_this_cell": {"lower TiN": 58.0, "upper TiSi2": 0.0}, "change_in_the_resistance_on_every_other_k_point_percent": -0.5}, "LAK": {"specific_resistance_fOhm_m2": 2.62, "conductance_per_fOhm_m2": 0.2561, "perfect_crystal's_ballistic_conductance_per_fOhm_m2": {"lower TiN": 1.33, "upper TiSi2": 0.553}, "percent_of_channels_reflected": {"lower TiN": 80.7, "upper TiSi2": 53.7}, "percent_that_must_reflect_for_want_of_a_channel_at_the_same_wavevector_of_this_cell": {"lower TiN": 58.0, "upper TiSi2": 0.0}, "change_in_the_resistance_on_every_other_k_point_percent": -0.8}}, "range_across_methods_as_percent_of_their_mean": 5.2, "what_it_adds_to_a_via_of_10_by_10_nm_in_r²SCAN_ohm": 25.9, "specific_resistance_if_the_join_scattered_every_electron_at_random_from_r²SCAN's_leads_fOhm_m2": 1.29}, "adhesion": {"lower TiN | upper TiSi2": {"work_of_adhesion_J_m2": {"r²SCAN": 2.7, "PBEsol": 3.16, "RPBE": 2.05}, "work_functions_of_the_parted_faces_in_r²SCAN_eV": {"lower half": 6.55, "upper half": 3.74}}}, "other_low_forms": [{"r²SCAN_energy_over_the_given_form_J_m2": 0.015, "atoms_added_to_the_lower_and_the_upper_lead's_perfect_face": [0, 0], "r²SCAN_specific_resistance_fOhm_m2": 1.67}], "with_copper_for_comparison": {"N-terminated TiN(111) | Cu(111)": {"specific_resistance_fOhm_m2": {"r²SCAN": 1.73, "PBEsol": 1.53, "LAK": 1.83}, "work_of_adhesion_J_m2": {"r²SCAN": 1.87, "PBEsol": 2.2, "RPBE": 0.97}}, "Cu(111) | C54 TiSi2(001)": {"specific_resistance_fOhm_m2": {"r²SCAN": 1.87, "PBEsol": 1.87, "LAK": 1.88}, "work_of_adhesion_J_m2": {"r²SCAN": 2.52, "PBEsol": 2.77, "RPBE": 1.93}}}, "bonds_and_charges_in_r²SCAN": {"lower TiN | upper TiSi2": {"spacing_of_the_two_first_layers_A": 1.38, "their_ranges_of_heights_A": [0.22, 0.52], "pairs_of_the_two_materials": {"N-Si": {"shortest_A": 1.72, "within_2.18_A": {"per_nm2": 8.8, "mean_A": 1.77}}, "N-Ti": {"shortest_A": 2.0, "within_2.59_A": {"per_nm2": 10.6, "mean_A": 2.08}}, "Ti-Si": {"shortest_A": 2.65, "within_3.07_A": {"per_nm2": 3.5, "mean_A": 2.76}}, "Ti-Ti": {"shortest_A": 2.82, "within_3.48_A": {"per_nm2": 10.6, "mean_A": 2.92}}}, "atoms_at_the_interface": {"lower TiN": {"N": {"atoms": 7, "mean_bader_charge_e": -1.87, "mean_hirshfeld_moment_muB": 0.0}}, "upper TiSi2": {"Ti": {"atoms": 2, "mean_bader_charge_e": 1.57, "mean_hirshfeld_moment_muB": 0.01}, "Si": {"atoms": 4, "mean_bader_charge_e": 0.75, "mean_hirshfeld_moment_muB": 0.0}}}}, "the leads' deeper relaxed planes": {"lower TiN": {"Ti": {"atoms": 14, "mean_bader_charge_e": 1.86, "mean_hirshfeld_moment_muB": 0.01}, "N": {"atoms": 14, "mean_bader_charge_e": -1.83, "mean_hirshfeld_moment_muB": 0.0}}, "upper TiSi2": {"Ti": {"atoms": 6, "mean_bader_charge_e": 1.22, "mean_hirshfeld_moment_muB": 0.0}, "Si": {"atoms": 12, "mean_bader_charge_e": -0.6, "mean_hirshfeld_moment_muB": 0.0}}}, "net_bader_charge_e_per_nm2": {"lower TiN": -11.0, "upper TiSi2": 11.0}}, "notes": ["r²SCAN found moments of up to 0.3 μB in the stack and 0.3 μB in the lower half, counting the slab's far faces. The other methods' single points lost them, so those moments may be an artefact of r²SCAN."], "structure": {"about": "The relaxed slab. Its first 28 atoms and its next 18 are perfect crystal, which the lower and the upper lead continue.", "cell_A": [[8.0912, 0.0, 0.0], [-4.064, 6.9965, 0.0], [0.0, 0.0, 34.0]], "atoms_A": [["Ti", 4.613, 3.999, 10.116], ["Ti", 0.0, 0.001, 10.116], ["Ti", -0.585, 3.0, 10.116], ["Ti", -1.171, 5.998, 10.116], ["Ti", 2.307, 2.0, 10.116], ["Ti", 1.721, 4.999, 10.116], ["Ti", 5.199, 1.001, 10.116], ["N", -2.904, 5.665, 8.91], ["N", 0.574, 1.667, 8.91], ["N", -0.012, 4.666, 8.91], ["N", 3.466, 0.668, 8.91], ["N", 2.881, 3.666, 8.91], ["N", 2.295, 6.665, 8.91], ["N", 5.773, 2.667, 8.91], ["Ti", 3.454, 5.332, 7.705], ["Ti", 6.932, 1.334, 7.705], ["Ti", -1.745, 4.333, 7.705], ["Ti", 1.733, 0.335, 7.705], ["Ti", 1.148, 3.333, 7.705], ["Ti", 0.562, 6.332, 7.705], ["Ti", 4.04, 2.334, 7.705], ["N", 0.001, 0.002, 6.5], ["N", -0.585, 3.0, 6.5], ["N", -1.171, 5.999, 6.5], ["N", 2.307, 2.001, 6.5], ["N", 1.721, 4.999, 6.5], ["N", 5.199, 1.001, 6.5], ["N", 4.614, 4.0, 6.5], ["Ti", 0.577, 4.175, 23.822], ["Ti", -3.475, 6.507, 23.822], ["Ti", 4.628, 1.843, 23.822], ["Si", 1.949, 1.873, 23.822], ["Si", -2.103, 4.206, 23.822], ["Si", 1.937, 6.538, 23.822], ["Si", 3.256, 4.145, 23.822], ["Si", -0.796, 6.477, 23.822], ["Si", -0.783, 1.812, 23.822], ["Ti", 0.583, 1.843, 25.964], ["Ti", 4.622, 4.175, 25.964], ["Ti", 0.571, 6.507, 25.964], ["Si", 3.262, 1.812, 25.964], ["Si", -0.789, 4.145, 25.964], ["Si", 3.25, 6.477, 25.964], ["Si", 1.943, 4.206, 25.964], ["Si", -2.109, 6.538, 25.964], ["Si", 5.995, 1.873, 25.964], ["N", 0.554, 1.668, 16.003], ["N", 0.037, 4.631, 16.003], ["N", 3.44, 0.532, 16.225], ["N", 2.958, 3.666, 16.086], ["N", 2.209, 6.711, 16.118], ["N", 5.707, 2.707, 16.114], ["N", -2.768, 5.721, 16.152], ["Ti", 6.907, 1.409, 14.941], ["Ti", -1.741, 4.263, 14.936], ["Ti", 1.71, 0.335, 14.909], ["Ti", 1.322, 3.355, 15.02], ["Ti", 0.545, 6.292, 14.904], ["Ti", 4.004, 2.343, 14.926], ["Ti", 3.449, 5.403, 14.964], ["N", -0.583, 2.997, 13.722], ["N", -1.166, 5.987, 13.724], ["N", 2.297, 1.995, 13.738], ["N", 1.735, 4.993, 13.745], ["N", 5.188, 0.995, 13.744], ["N", 4.615, 4.015, 13.737], ["N", 0.0, 0.019, 13.734], ["Ti", 5.745, 2.643, 12.499], ["Ti", -2.869, 5.66, 12.521], ["Ti", 0.568, 1.667, 12.535], ["Ti", -0.031, 4.648, 12.54], ["Ti", 3.478, 0.686, 12.528], ["Ti", 2.892, 3.673, 12.549], ["Ti", 2.309, 6.658, 12.552], ["N", -1.742, 4.324, 11.315], ["N", 1.731, 0.33, 11.317], ["N", 1.153, 3.338, 11.32], ["N", 0.569, 6.326, 11.32], ["N", 4.03, 2.335, 11.302], ["N", 3.456, 5.334, 11.317], ["N", 6.933, 1.332, 11.317], ["Ti", 4.578, 4.101, 17.194], ["Ti", 5.194, 1.17, 17.28], ["Si", 0.043, 4.384, 17.703], ["Si", 0.275, 1.78, 17.711], ["Si", -1.61, 6.509, 17.315], ["Si", 2.666, 5.983, 17.664], ["Ti", -1.411, 5.329, 19.514], ["Ti", 6.734, 0.711, 19.554], ["Ti", 2.542, 3.045, 19.368], ["Si", -0.088, 3.051, 19.686], ["Si", 4.077, 5.361, 19.512], ["Si", 3.976, 0.714, 19.545], ["Si", 1.182, 5.472, 19.516], ["Si", 1.364, 0.604, 19.396], ["Si", 5.276, 2.917, 19.383], ["Ti", -1.481, 2.995, 21.68], ["Ti", 2.603, 5.338, 21.623], ["Ti", 2.602, 0.672, 21.663], ["Si", 1.272, 2.969, 21.671], ["Si", -2.813, 5.283, 21.678], ["Si", 5.273, 0.64, 21.658], ["Si", -0.091, 5.361, 21.692], ["Si", -0.038, 0.722, 21.674], ["Si", 3.95, 3.024, 21.565]]}, "run_times": ["r²SCAN relaxation of a bulk crystal, in our DFT code, 2 runs (2 to 6 atoms): 5 to 27 s each on 8 vCPUs (AMD EPYC).", "r²SCAN relaxation of the bulk crystals on their common plane lattice, in our DFT code (2 atoms): 85 s on 16 vCPUs (Intel Xeon 6975P-C).", "search for the stack's forms with the learned potentials PET-MAD-XS and PET-MAD, 4 runs (105 atoms): 597 to 947 s each on 16 vCPUs (AMD EPYC, Intel Xeon).", "r²SCAN relaxation of the stack, in our DFT code, 6 runs (105 to 108 atoms): 213 to 350 s each on 16 vCPUs (AMD EPYC, Intel Xeon).", "r²SCAN single point of a strained bulk crystal, in our DFT code (6 atoms): 42 s on 16 vCPUs (AMD EPYC).", "r²SCAN single point, in our DFT code, 3 runs (45 to 105 atoms): 762 to 3,248 s each on 16 vCPUs (Intel Xeon, Intel Xeon 6975P-C).", "r²SCAN single point, in our DFT code (108 atoms): 92 s on one H100.", "r²SCAN relaxation of one of the parted halves, in our DFT code, 2 runs (45 to 63 atoms): 52 to 129 s each on 16 vCPUs (Intel Xeon 6975P-C).", "PBEsol relaxation of a bulk crystal, in our DFT code, 2 runs (2 to 6 atoms): 9 to 28 s each on 16 vCPUs (AMD EPYC).", "PBEsol single point, in our DFT code, 2 runs (45 to 63 atoms): 168 to 214 s each on 16 vCPUs (AMD EPYC, Intel Xeon 6975P-C).", "RPBE relaxation of a bulk crystal, in our DFT code, 2 runs (2 to 6 atoms): 11 to 38 s each on 16 vCPUs (AMD EPYC).", "RPBE single point, in our DFT code, 2 runs (45 to 63 atoms): 211 to 406 s each on 16 vCPUs (AMD EPYC, Intel Xeon).", "PBEsol single point, in our DFT code (105 atoms): 24 s on one H100.", "RPBE single point, in our DFT code (105 atoms): 20 s on one H100.", "PBEsol single point of a strained bulk crystal, in our DFT code (6 atoms): 42 s on 16 vCPUs (Intel Xeon).", "RPBE single point of a strained bulk crystal, in our DFT code (6 atoms): 59 s on 16 vCPUs (Intel Xeon 6975P-C).", "r²SCAN transmission in our DFT code, 2 runs (215 to 218 atoms): 80 to 81 s each on one H100.", "PBEsol transmission in our DFT code (215 atoms): 88 s on one H100.", "LAK transmission in our DFT code (215 atoms): 94 s on one H100."]}